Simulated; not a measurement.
{"formula": "Sr4MnP4", "space_group": "P4_2/nmc", "property": "magnetic moments under pressure", "method": {"name": "r²SCAN+rVV10, from cells of slightly less and more volume with the shape and atoms relaxed, at 0 K", "program": "dft", "known_error": "In our tests of r²SCAN on three strongly magnetic metals, the net moment's fall with pressure was within 12% of the measured one in two of them, but three times too small in YFe₂, and in 29 crystals whose d ln m/d ln V was 1 or more, another meta-GGA found no magnetic order in half, and typically differed by a factor of two in the rest."}, "notes": ["The remaining notes are on the crystal's structure and ground state.", "r²SCAN+rVV10 can give a metal moments that are too large, or that the real one lacks, and can choose the wrong order."], "structure": {"origin_choice": 2, "cell": {"a": 8.734, "c": 6.337}, "sites": [["Sr", "8g", 0.25, 0.0215, 0.5704], ["Mn", "2a", 0.75, 0.25, 0.75], ["P", "8g", 0.25, 0.5257, 0.0567]], "relaxed_in": "r²SCAN+rVV10", "starting_structure": "a calculated one from the Alexandria database"}, "values": {"log_moment_slope_with_log_volume": 0.67, "hydrostatic_bulk_modulus_GPa": 51.2}, "ground_state": {"method": "r²SCAN+rVV10", "program": "dft", "energy_above_hull_meV_per_atom": 90, "magnetic_order": "ferromagnetic"}, "notes_on_the_results": {"notes": ["With 2% less and more volume (steps of 0.02 in ln V), and the shape and atoms relaxed, in the same magnetic order, the pressure changes by +1.07 and −0.98 GPa, which is a bulk modulus of 51.2 GPa. Each 1% of volume changes a by 0.33% and c by 0.35%.", "The integral of the spin density's size, which is 0.48 μB per atom, changes by −1.37% when squeezed and by +1.32% when stretched, so d ln m/d ln V is 0.67. The net moment doesn't change."]}, "run_times": {"this_property": ["r²SCAN+rVV10 relaxation in a fixed cell, 5 runs (18 atoms, 180 k-points, spin-polarised): from 23 s (1 step) to 41 s (3 steps) on 16 vCPUs (Intel Xeon), summing to 2.8 min."]}}